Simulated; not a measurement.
{"formula": "K4GdNp3O12", "space_group": "C2/m", "property": "relaxed structure and formation energy", "method": {"name": "r²SCAN+U (U = 1 eV on Np)", "program": "dft", "known_error": "On 18 oxides and halides of Np and Pu in our tests, each left out of the fit of its elements' energies, it missed measured formation enthalpies by 0.04 eV per atom on average, but, partly against estimated enthalpies, it put some halides 0.05 to 0.27 too low."}, "notes": ["One compound that might be among its lowest competing phases, GdNp₅O₁₂ (structure by analogy, space group C2/m, with 18 atoms in its primitive cell), went uncalculated, so the energy above the hull may be too low.", "A learned potential took the relaxation's first steps, and DFT finished it. No distortion of lower symmetry was looked for, except any that an order of spins or orbitals brings, so the crystal may be unstable against one.", "The values with spin–orbit coupling rest on a further run, with no atom moved and the spins started along c. All the others leave it out.", "The hull is built from a list of measured and predicted phases of these elements, in the same method. Most of those were relaxed by a learned potential and then loosely by DFT, which in a few left the potential's cell as it was.", "The energies of the metals with a U, and of O₂, F₂ and Cl₂, each have a shift that is fitted to measured formation enthalpies.", "A label such as K1 counts that element's sites, in the structure's order.", "The formation energy is relative to bcc K, ferromagnetic hcp Gd, Np's fitted energy and O₂'s fitted energy.", "The moments on neptunium are the spins alone, without the orbital moment, which opposes the spin and is usually as large or larger. The real moments on neptunium, and their order, may be quite different, or they may vanish.", "Neptunium has no stable isotope, so this crystal is radioactive.", "The formation energy isn't corrected for spin–orbit coupling.", "In our tests on NpO₂ and PuO₂, the gap in r²SCAN+U was 0.9 to 1.4 eV too narrow (against the measured gaps in McCleskey et al., J. Appl. Phys. 113, 013515, 2013).", "With spin–orbit coupling a gap in r²SCAN+U is usually too narrow, so it needn't be nearer the real one than the gap without.", "r²SCAN+U can choose the wrong magnetic order, or give one to a crystal that really has none.", "With a U, an order of the f orbitals can distort a crystal far more than it really does."], "caution": "Some of these results are doubtful; see the notes after them.", "structure": {"cell": {"a": 12.087, "b": 8.583, "c": 8.553, "beta": 134.83}, "sites": [["K", "4e", 0.25, 0.25, 0], ["K", "4f", 0.25, 0.25, 0.5], ["Gd", "2a", 0, 0, 0], ["Np", "2b", 0, 0.5, 0], ["Np", "2c", 0, 0, 0.5], ["Np", "2d", 0, 0.5, 0.5], ["O", "4g", 0, 0.2665, 0], ["O", "4h", 0, 0.2611, 0.5], ["O", "4i", 0.0028, 0, 0.2715], ["O", "4i", 0.2589, 0, 0.7659], ["O", "4i", 0.2661, 0, 0.2619], ["O", "4i", 0.4941, 0, 0.7453]], "relaxed_in": "r²SCAN+U (U = 1 eV on Np)", "before_relaxation": {"source": "a guess, made by putting other elements into another crystal's structure, and relaxing or resizing it with learned potentials", "space_group": "Im-3m", "cell": {"a": 8.534}, "sites": [["K", "8c", 0.25, 0.25, 0.25], ["Gd", "2a", 0, 0, 0], ["Np", "6b", 0, 0.5, 0.5], ["O", "12d", 0.25, 0, 0.5], ["O", "12e", 0.2684, 0, 0]]}}, "values": {"formation_energy_eV_per_atom": -2.936, "energy_above_hull_meV_per_atom": 1, "band_gap_eV": 1.65, "density_g_per_cm3": 6.42, "volume_Å3_per_atom": 15.73, "magnetic_order": "ferrimagnetic", "kind_of_order_is_decided_in_this_method": false, "net_moment_μB_per_formula_unit": 9.0, "band_gap_with_spin_orbit_eV": 1.23, "dimensions_of_bonding": 3, "is_polar": false, "nearest_neighbours_Å": {"Np–O": 1.98, "Gd–O": 2.28, "K–O": 2.99}, "neighbours": {"K1 and K2": "12 O at 2.99 to 3.07 Å [KO₁₂ cuboctahedron]", "Gd": "6 O (2 at 2.28, 2 at 2.29 and 2 at 2.30 Å) [GdO₆ octahedron]", "Np1 and Np3": "6 O at 2.00 to 2.15 Å [NpO₆ octahedron]", "Np2": "6 O (2 at 1.98, 2 at 2.22 and 2 at 2.24 Å, the nearest two 180° apart) [NpO₆ octahedron, uneven bonds]", "O1, O3 and O5": "1 Np at 1.98 to 2.01 Å, 1 Gd at 2.28 to 2.30 Å and 4 K at 3.01 to 3.06 Å", "O2, O4 and O6": "2 Np at 2.05 to 2.24 Å (177 to 180° apart) and 4 K at 2.99 to 3.07 Å"}, "shortest_distances_of_other_pairs_Å": {"K–Gd": 3.71, "K–Np": 3.71}, "lowest_mixture_of_other_formulas": [{"formula": "K2NpO4", "space_group": "I4/mmm", "share_of_atoms": 0.6, "formation_energy_eV_per_atom": -2.67, "structure_is_from": "the Materials Project"}, {"formula": "K2Np2O7", "space_group": "Imma", "share_of_atoms": 0.157, "formation_energy_eV_per_atom": -2.816, "structure_is_from": "Alexandria"}, {"formula": "Gd6NpO12", "space_group": "R-3", "share_of_atoms": 0.136, "formation_energy_eV_per_atom": -3.722, "structure_is_by_analogy": true}, {"formula": "GdNp4O10", "space_group": "I4/m", "share_of_atoms": 0.107, "formation_energy_eV_per_atom": -3.616, "structure_is_by_analogy": true}], "energy_above_that_mixture_meV_per_atom": 1}, "notes_on_the_results": {"notes": ["The crystal's relaxation began in space group Im-3m with 20 atoms in the primitive cell, and didn't keep that symmetry.", "Through its 6 O, Gd shares corners with 6 Np. Through its 6 O, each Np shares corners with 2 Gd and 4 Np (Np–O–Np 177 to 180°). That count leaves out K.", "Another structure of this formula, one built by analogy with a form of K₄CaU₃O₁₂, in space group I4/mmm, is level with the crystal, and has nearly the same volume.", "The magnetic order is undecided, since the lowest states are too close to rank with confidence.", "Occupations of the f shells' natural orbitals, out of 1 for each spin, with U = 1 eV on Np: Np2, majority 0.99, 0.98, 0.42, 0.20, 0.18, 0.09, 0.08 and minority 0.28, 0.15 × 2, 0.08 × 2, 0.04, 0.00; Np1, majority 1.00, 0.42, 0.35, 0.30, 0.15, 0.14, 0.12 and minority 0.31, 0.25, 0.21, 0.15, 0.13, 0.12, 0.00; Np3, majority 1.00, 0.42, 0.37, 0.30, 0.16, 0.14, 0.13 and minority 0.31, 0.27, 0.20, 0.14, 0.13, 0.11, 0.00. These 5f orbitals are found without spin–orbit coupling, which would mix them, so the real states are combinations of them.", "The electrons with a U may settle in several states, and this is the lowest that a search found in this cell. The orbitals with a U have less symmetry than the starting structure, and the atoms were free to follow.", "Whether the band gap is direct is left open, since the calculated cell is nearly 4 copies of a smaller one, whose bands it folds together."]}, "run_times": {"relaxation_and_ground_state": ["The learned potential PET-OMat, first guess at the structure, which DFT may not use (20 atoms): 8 s on 4 vCPUs (AMD EPYC).", "r²SCAN+U single point, 20 runs (20 atoms, spin-polarised): from 28 s to 3.4 min (both of those: 3×3×3 k-mesh) on 4 vCPUs, summing to 39 min.", "r²SCAN+U single point, 25 runs (spin-polarised): from 23 s (40 atoms, 12 k-points, light settings) to 3.3 min (40 atoms, 18 k-points, light settings) on 16 vCPUs, summing to 33 min.", "r²SCAN+U search for the lowest filling of the orbitals, 3 runs (20 atoms, 2×2×2 k-mesh, spin-polarised, light settings): 52 s to 17 min each on 4 vCPUs (Intel Xeon), summing to 26 min.", "r²SCAN+U relaxation, 7 runs (spin-polarised): from 77 s (20 atoms, 108 k-points, 2 steps) to 43 min (40 atoms, 72 k-points, 5 steps) on 16 vCPUs, summing to 83 min.", "r²SCAN+U single point with band energies, 3 runs (20 atoms, spin-polarised): from 21 s (24 k-points, bands at 14 k-points) to 2.2 min (144 k-points, bands at 21 k-points) on 16 vCPUs, summing to 3.6 min.", "r²SCAN+U+SOC single point with band energies, 2 runs (20 atoms, 24 k-points): 3.8 min (bands at 14 k-points) and 25 min (with a search for the band edges over many further k-points) on 16 vCPUs (Intel Xeon).", "Together these used 44 vCPU-hours."]}}